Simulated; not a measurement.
{"formula": "Tl2MnScO6", "space_group": "P1", "property": "band gap", "method": {"name": "HSE06, without phonons or spin–orbit coupling, but for the values that name the coupling", "program": "dft", "known_error": "In our tests on 44 magnetic insulators of 3d metals, HSE06 missed the measured gap, mostly an edge of absorption, by 0.7 eV on average, and was usually too wide."}, "notes": ["Whether the gap is direct is judged in the zone of the magnetic cell, which is twice as large as the crystal's primitive cell and folds its bands.", "HSE06 can hold up moments and open a false gap in a compound that is really a metal, as many with one d electron or a mixed valence are.", "That is with the moments along c, and is only an estimate, since a magnet's band edges may be other states in the two methods.", "The remaining notes are on the crystal's structure and ground state.", "r²SCAN can choose the wrong magnetic order, or give one to a crystal that really has none."], "values": {"band_gap_eV": 1.61, "gap_type": "indirect", "least_direct_gap_eV": 1.65, "band_gap_with_spin_orbit_eV": 1.62}, "structure": {"cell": {"a": 5.365, "b": 5.503, "c": 5.568, "alpha": 61.94, "beta": 89.96, "gamma": 62.24}, "sites": [["Tl", "1a", 0, 0, 0], ["Tl", "1a", 0.4865, 1.0001, 0.5092], ["Mn", "1a", 0.267, 0.4589, 0.829], ["Sc", "1a", 0.7603, 0.4632, 0.3209], ["O", "1a", 0.0581, 0.3157, 0.1003], ["O", "1a", 0.1404, 0.317, 0.622], ["O", "1a", 0.4008, 0.5574, 0.075], ["O", "1a", 0.5049, 0.5607, 0.5955], ["O", "1a", 0.6484, 0.9385, 0.1277], ["O", "1a", 0.89, 0.9707, 0.6086]], "relaxed_in": "r²SCAN", "starting_structure": "a calculated one from the Alexandria database"}, "ground_state": {"method": "r²SCAN", "program": "dft", "energy_above_hull_meV_per_atom": 105, "band_gap_eV": 0.17, "band_gap_with_spin_orbit_eV": 0.18, "magnetic_order": "antiferromagnetic"}, "notes_on_the_results": {"notes": ["The gap with spin–orbit coupling is HSE06's, plus the 0.01 eV that the coupling adds to the gap in r²SCAN on this structure.", "The coupling changes the ground state's gap by at most a third, and on average narrows its direct gaps by under a third of the least one, so the bands are taken not to be inverted by it."]}, "run_times": {"this_property": ["HSE06 single point with band energies (20 atoms, 32 k-points, bands at 1 k-point, spin-polarised): 31 s on 16 vCPUs (AMD EPYC)."]}}